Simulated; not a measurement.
{"title": "The residual resistivity of RuAl (CsCl type) with In on sites of Ru, 11.8 for each 100 of all its sites, which is 24% of its Ru sites", "composition, at.%": {"Ru": 38.2, "Al": 50.0, "In": 11.8}, "the perfect crystal": "RuAl (CsCl type), Pm-3m (221)", "series": ["The residual resistivity of RuAl (CsCl type) with In on sites of Ru", "The residual resistivity of RuAl (CsCl type) with defects, about 12 for each 100 of all the crystal's sites", "The residual resistivity of aluminides with In on sites of the other element, about 12 for each 100 of all the crystal's sites"], "method": "The Kubo–Greenwood formula, summed by our own script on the levels and velocities of plane-wave PAW DFT in VASP 6.6.1, in r²SCAN, PBEsol and LDA, all on structures that PBEsol relaxed at 400 eV on 2×2×2 k-points. Each method has one self-consistent run on each cell, on 8 other inequivalent k-points, at 400 eV, with a Gaussian smearing of 0.1 eV and the PBE PAW datasets Al, Ru and In. The runs have no spin, and no moments were tried. A periodic cell conducts perfectly by itself, so each one's conductivity, as a mean over directions, was summed with an added scattering rate η of 0.1 to 0.5 eV (a Lorentzian's half width), and fitted to 1/(ρ + aη) + cη. The result is the cells' mean ρ, and the extrapolation is our own. The atoms are at rest, so it leaves out phonons, as well as grain boundaries, surfaces, spin–orbit coupling and localisation beyond the cell.", "structures found by": "Three supercells of different shapes each had 106 Ru and 106 Al sites. In each, 25 random Ru atoms were replaced by In. Each cell was shaken and relaxed on the learned potential PET-MAD, and PBEsol then relaxed its atoms and its cell. The disorder is frozen in, and wasn't annealed. We didn't calculate whether the crystal would hold so much, or would hold it in this form, so a real film may instead have other defects, clusters or a second phase.", "our tests": "We compared about 680 of our results with about 3 defects for each 100 sites, in PBEsol, with the dilute limit by another method and program, which they needn't match exactly. In hosts with ample carriers, about 530 defects with no spin gave a median of 0.99 times that limit, with four fifths between 0.78 and 1.22 times, and all between 0.3 and 2.5. Another 70 weak scatterers, whose limit is under 5 µΩ·cm, gave 0.8 to 2.3 times, and 34 that were run with spin 0.2 to 1.9. In semimetals and other hosts with few carriers, 46 gave 0.1 to 3.3 times. That leaves out the cases that we call unresolved and ten whose guests lay in another place, and no larger amount was compared. The functionals share these errors, so their spread is no bound on them.", "lab check": "This method narrowly passed its lab check on crystals. r²SCAN (or PBEsol, for three with moments) was off by a factor of 1.32 on average, where our limit for passing is 1.35, against the measured residual resistivities of 21 crystals with 2 to 26% of vacancies or solutes. It gave 0.6 to 1.3 times the measured value, but 3.5 times for one nitride whose perfect crystal is unstable. It put in the right order all ten pairs that differ only in amount, and whose measured values differ by over 20%. None had interstitials or exchanged atoms, and none was of NiAl, TiN, Ru, Mo, Rh or Ir.", "results": {"r²SCAN": {"the residual resistivity, in µΩ·cm": 115, "the same from each cell alone, µΩ·cm": [103, 121, 119], "the same from η of 0.2 to 0.6 eV, µΩ·cm": 120, "the same for the perfect crystal, which should give zero, µΩ·cm": 0.2, "states at the Fermi level, per eV and atom": 0.3, "the perfect crystal's states there": 0.78}, "PBEsol": {"the residual resistivity, in µΩ·cm": 112, "the same from each cell alone, µΩ·cm": [103, 120, 111], "the same from η of 0.2 to 0.6 eV, µΩ·cm": 117, "the same for the perfect crystal, which should give zero, µΩ·cm": 0.2, "states at the Fermi level, per eV and atom": 0.32, "the perfect crystal's states there": 0.81}, "LDA": {"the residual resistivity, in µΩ·cm": 111, "the same from each cell alone, µΩ·cm": [103, 120, 110], "the same from η of 0.2 to 0.6 eV, µΩ·cm": 117, "the same for the perfect crystal, which should give zero, µΩ·cm": 0.2, "states at the Fermi level, per eV and atom": 0.32, "the perfect crystal's states there": 0.81}}, "the methods' range, as % of their mean": 4, "the resistivity over the number of defects for each 100 of all the sites, µΩ·cm": {"r²SCAN": 9.8, "PBEsol": 9.5, "LDA": 9.4}, "the relaxed cells, in PBEsol": {"density, g/cm³": 7.59, "the perfect crystal's density, g/cm³": 8.06, "swelling over the perfect crystal with as many sites, % by volume (unsure by 0.5 points or more)": 8.9, "the largest principal strain of any cell against the perfect crystal, at equal volumes, % (unsure by up to 2 points)": 0.7, "rms move of the atoms from their sites, Å": 0.19, "shortest and typical distance from an atom of the first element to the nearest of the second, Å": {"In–In": [2.85, 3.25], "In–Ru": [2.76, 2.87], "In–Al": [2.62, 2.69], "Ru–Ru": [2.92, 3.03], "Ru–Al": [2.4, 2.5], "Al–Al": [2.57, 2.78]}}, "the first cell": {"vectors, Å": [[0.018, -12.214, 6.11], [3.105, -6.118, -12.232], [15.383, 3.023, 3.04]], "atoms, Å": [["Al", 4.81, -10.9, -7.89], ["Al", 4.77, -16.85, -4.66], ["Al", 4.96, -13.71, -4.58], ["Al", 4.69, -13.46, -1.54], ["Al", 4.68, -10.64, -4.27], ["Al", 4.66, -10.68, -1.44], ["Al", 4.45, -10.63, 1.41], ["Al", 4.35, -10.65, 4.52], ["Al", 4.71, -7.61, -7.86], ["Al", 4.75, -7.84, -4.31], ["Al", 4.79, -7.81, -1.36], ["Al", 4.48, -7.81, 1.41], ["Al", 4.39, -7.67, 4.55], ["Al", 4.61, -4.59, -7.87], ["Al", 4.78, -4.52, -4.33], ["Al", 4.76, -4.77, -1.42], ["Al", 4.41, -4.61, 1.42], ["Al", 7.77, -10.73, -7.78], ["Al", 4.44, -13.57, 1.38], ["Al", 4.54, -1.31, -1.39], ["Al", 4.52, -1.4, 1.53], ["Al", 7.63, -16.86, -4.54], ["Al", 7.59, -13.71, -4.6], ["Al", 7.62, -13.66, -1.59], ["Al", 7.75, -10.71, -4.6], ["Al", 7.65, -10.64, -1.38], ["Al", 7.89, -10.67, 1.4], ["Al", 7.98, -10.71, 4.54], ["Al", 7.95, -7.68, -7.95], ["Al", 7.89, -7.75, -4.37], ["Al", 7.74, -7.71, -1.47], ["Al", 7.85, -7.81, 1.39], ["Al", 7.79, -7.88, 4.42], ["Al", 10.94, -13.94, -4.49], ["Al", 7.87, -4.65, -7.95], ["Al", 7.79, -4.65, -4.26], ["Al", 7.85, -4.74, -1.55], ["Al", 7.96, -4.61, 1.45], ["Al", 10.72, -10.47, -7.74], ["Al", 7.88, -13.71, 1.61], ["Al", 8.0, -1.5, -1.55], ["Al", 7.82, -1.41, 1.52], ["Al", 10.74, -7.64, -7.72], ["Al", 7.83, 1.47, 1.56], ["Al", 11.01, -13.76, -1.49], ["Al", 10.74, -10.43, -4.67], ["Al", 10.92, -10.61, -1.4], ["Al", 10.82, -10.7, 1.51], ["Al", 10.74, -10.56, 4.43], ["Al", 10.7, -7.66, -4.62], ["Al", 10.78, -7.7, -1.49], ["Al", 10.77, -7.69, 1.53], ["Al", 10.79, -7.82, 4.36], ["Al", 13.81, -14.0, -4.52], ["Al", 10.84, -4.72, -7.78], ["Al", 10.86, -4.75, -4.41], ["Al", 10.69, -4.77, -1.61], ["Al", 10.6, -4.86, 1.54], ["Al", 10.57, -4.61, 4.42], ["Al", 10.94, -1.44, -4.47], ["Al", 10.69, -1.51, -1.72], ["Al", 10.53, -1.45, 1.55], ["Al", 13.66, -7.5, -7.67], ["Al", 10.67, 1.63, 1.66], ["Al", 13.64, -13.74, -1.51], ["Al", 13.66, -10.53, -4.47], ["Al", 13.73, -10.58, -1.41], ["Al", 13.85, -10.68, 1.52], ["Al", 13.99, -10.55, 4.46], ["Al", 13.45, -7.66, -4.66], ["Al", 13.67, -7.78, -1.36], ["Al", 13.81, -7.67, 1.55], ["Al", 13.97, -7.8, 4.47], ["Al", 14.07, -7.81, 7.64], ["Al", 13.75, -4.71, -7.73], ["Al", 13.54, -4.73, -4.65], ["Al", 13.76, -4.84, -1.43], ["Al", 14.03, -4.84, 1.51], ["Al", 14.13, -4.71, 4.48], ["Al", 17.2, -10.69, -4.64], ["Al", 13.66, -1.36, -4.55], ["Al", 13.93, -1.35, -1.54], ["Al", 14.12, -1.44, 1.52], ["Al", 13.9, -1.46, 4.42], ["Al", 13.96, 1.68, 1.63], ["Al", 16.9, -4.65, -7.86], ["Al", 17.09, -13.83, -1.62], ["Al", 16.74, -10.53, -1.45], ["Al", 16.81, -10.61, 1.56], ["Al", 1.45, -13.6, 1.38], ["Al", 17.17, -7.63, -4.56], ["Al", 16.96, -7.7, -1.32], ["Al", 1.54, -10.72, -1.53], ["Al", 1.54, -10.7, 1.5], ["Al", 1.52, -10.66, 4.58], ["Al", 16.98, -4.79, -4.66], ["Al", 16.92, -4.9, -1.45], ["Al", 1.39, -7.82, -1.4], ["Al", 1.56, -7.7, 1.47], ["Al", 4.72, -13.85, -7.79], ["Al", 16.91, -1.34, -4.63], ["Al", 16.74, -1.35, -1.48], ["Al", 1.39, -4.57, -1.39], ["Al", 1.68, -4.75, 1.33], ["Al", 1.43, -1.34, -1.41], ["Al", 4.82, -7.54, -10.84], ["Ru", 15.36, -3.02, 6.0], ["Ru", 3.14, -6.06, -12.11], ["Ru", 3.11, -15.16, -6.03], ["Ru", 3.11, -12.27, -3.09], ["Ru", 3.07, -12.24, -0.07], ["Ru", 3.06, -12.25, 3.02], ["Ru", 3.3, -8.95, -6.1], ["Ru", 3.1, -9.17, -2.99], ["Ru", 3.03, -9.21, -0.06], ["Ru", 3.05, -9.2, 3.01], ["Ru", 3.0, -6.14, -9.09], ["Ru", 3.1, -6.17, -0.13], ["Ru", 3.15, -6.16, 2.97], ["Ru", 3.14, -3.28, -5.98], ["Ru", 3.11, -3.04, -0.14], ["Ru", 3.1, 0.07, -0.01], ["Ru", 6.18, -15.26, -6.1], ["Ru", 6.2, -15.27, -2.99], ["Ru", 6.21, -12.14, -6.15], ["Ru", 6.25, -12.17, -3.05], ["Ru", 6.23, -12.28, 0.12], ["Ru", 6.19, -9.18, -9.26], ["Ru", 6.25, -9.2, -2.95], ["Ru", 6.18, -9.24, 0.13], ["Ru", 6.12, -9.29, 3.12], ["Ru", 6.17, -6.11, -9.13], ["Ru", 6.15, -6.16, -3.05], ["Ru", 6.2, -6.14, 0.12], ["Ru", 6.21, -3.03, -2.81], ["Ru", 6.16, -3.12, 2.8], ["Ru", 6.22, 0.13, -0.12], ["Ru", 9.27, -15.18, -3.1], ["Ru", 9.3, -12.3, -6.19], ["Ru", 9.29, -12.37, -0.1], ["Ru", 9.31, -12.2, 2.98], ["Ru", 9.13, -9.18, -6.21], ["Ru", 9.26, -9.31, -3.04], ["Ru", 9.3, -9.23, -0.06], ["Ru", 9.23, -9.21, 2.97], ["Ru", 9.27, -9.16, 6.1], ["Ru", 9.3, -6.11, -9.34], ["Ru", 9.15, -6.06, -6.16], ["Ru", 9.27, -6.22, -3.04], ["Ru", 9.23, -6.19, -0.02], ["Ru", 9.11, -6.18, 3.13], ["Ru", 9.31, -3.08, -3.11], ["Ru", 9.36, -3.07, -0.05], ["Ru", 9.24, -3.07, 2.99], ["Ru", 9.34, 0.04, -0.06], ["Ru", 12.32, -15.31, -3.0], ["Ru", 12.33, -12.21, -3.13], ["Ru", 12.32, -12.21, 0.0], ["Ru", 12.37, -12.17, 3.19], ["Ru", 12.32, -9.21, -6.22], ["Ru", 12.26, -9.17, -3.04], ["Ru", 12.29, -9.17, 0.09], ["Ru", 12.35, -9.18, 3.04], ["Ru", 12.33, -9.14, 6.14], ["Ru", 12.33, -6.12, -9.21], ["Ru", 12.18, -6.14, -6.15], ["Ru", 12.33, -6.2, -2.99], ["Ru", 12.28, -6.11, 0.08], ["Ru", 12.28, -6.03, 3.15], ["Ru", 12.29, -3.1, -6.05], ["Ru", 12.42, -3.09, -2.94], ["Ru", 12.31, -0.09, 2.97], ["Ru", 15.41, -15.23, -3.01], ["Ru", 15.39, -12.32, -0.09], ["Ru", 15.42, -12.23, 2.99], ["Ru", 15.45, -9.2, -3.19], ["Ru", 15.36, -9.18, -0.02], ["Ru", 15.4, -9.16, 2.97], ["Ru", 15.43, -9.19, 6.09], ["Ru", 15.32, -6.12, -6.08], ["Ru", 15.38, -6.2, -0.06], ["Ru", 15.39, -6.23, 3.06], ["Ru", 15.35, -6.15, 6.13], ["Ru", 15.45, -3.09, -0.09], ["Ru", 15.33, -3.1, 2.99], ["Ru", 15.4, 0.07, 0.0], ["Ru", 15.44, 0.03, 3.09], ["In", 3.14, -15.07, -3.17], ["In", 3.28, -12.18, -5.99], ["In", 3.27, -9.22, -9.36], ["In", 3.11, -6.11, -6.13], ["In", 3.0, -6.27, -2.9], ["In", 3.07, -2.89, -2.96], ["In", 6.17, -12.17, 3.04], ["In", 6.18, -9.24, -6.21], ["In", 6.12, -9.2, 6.08], ["In", 6.39, -6.12, -6.1], ["In", 6.19, -6.23, 2.93], ["In", 6.08, -3.02, -6.12], ["In", 6.23, -3.01, 0.0], ["In", 9.37, -12.2, -3.04], ["In", 9.38, -3.15, -6.09], ["In", 12.19, -12.26, -6.14], ["In", 12.38, -6.23, 6.0], ["In", 12.27, -3.15, -0.05], ["In", 12.31, -3.1, 2.95], ["In", 12.28, 0.19, 0.04], ["In", 15.38, -12.23, -3.04], ["In", 15.4, -9.06, -6.05], ["In", 15.25, -6.42, -3.14], ["In", 15.35, -3.1, -6.18], ["In", 15.28, -3.11, -2.98]]}, "run_times": ["relaxations with the learned potential PET-MAD, and not DFT, 4 runs (212 atoms): 30 to 78 s each on 4 vCPUs (AMD EPYC).", "PBEsol relaxation, in VASP, 4 runs (212 atoms): 563 to 1,658 s each on 32 vCPUs (AMD EPYC).", "r²SCAN single point with optical matrix elements, in VASP, 6 runs (212 atoms): 1,900 to 9,671 s each on 32 vCPUs (AMD EPYC).", "PBEsol single point with optical matrix elements, in VASP, 6 runs (212 atoms): 965 to 2,318 s each on 32 vCPUs (AMD EPYC, Intel Xeon).", "LDA single point with optical matrix elements, in VASP, 6 runs (212 atoms): 1,247 to 1,999 s each on 32 vCPUs (AMD EPYC)."]}